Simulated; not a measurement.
{"material": "amorphous Ge₄₀Zn₃₇B₂₃ oxide", "family": "silicate glasses and oxynitrides", "design": {"base": "B", "second": "Ge", "second_percent": 40, "third": "Zn", "third_percent": 37, "fourth": null, "fourth_percent": 0, "nitrogen": 0}, "nominal_atomic_percent": {"B": 9.15, "Ge": 15.9, "O": 60.24, "Zn": 14.71}, "method": "One cell of this glass, which learned potentials quenched from the melt and DFT then relaxed. One cell's values scatter about the glass's. Springs kept the hot anions from pairing. So fast a quench leaves more disorder than a real glass has, and the composition may really crystallise or unmix. VASP then calculated the cells in r²SCAN+rVV10 at one k-point, without spin. A cell counts as relaxed if no force is over 0.15 eV/Å. A learned potential proposes how the ions follow a strain or a field, and directions in which it slides are pinned. That can leave one cell's modulus a fifth too high. The moduli are Voigt's averages, an upper bound. Neighbours are counted within 1.32 times the cation's usual distance to its three nearest anions, and their means are over the cations. The mean bond length averages each kind of bond's median. The formation energy is from the elements' crystals and molecules, whose runs had their own cutoff and k-meshes, with no correction. The electrons' responses are plain r²SCAN's. The spectrum is of independent electrons on a finer mesh, with the empty bands raised by HSE06's shift. Tauc's line is fitted where α is 30,000 to 200,000 per cm, and no gap is given where it ends well below the cells' lowest transitions. The index is at 633 nm, from ε∞ in a finite field, with that spectrum's dispersion.", "check_against_measurements": {"summary": "Against measurements on dense films and bulk glasses of oxides and oxynitrides, this method's mean error, and its root-mean-square error in a change, were: density 1% low and 5% (45 cases); Young's modulus 18% low and 21% (29 cases); index 1% high and 3% (34 cases); dielectric constant κ 3% low and 37% (76 cases); Tauc gap 13% low and 23% (31 cases, and 1 with no value). Over amorphous materials of all sorts, they were 1% high and 2% for 50 bond lengths, and 1% high and 13% for 53 coordination numbers. No formation energy or thermal conductivity was compared.", "properties": {"density": {"bar": "met", "least_change_taken_as_resolved": "12%"}, "Young's modulus": {"bar": "missed, with an error in a change of 21% (23% among films), against a bar of 11% and 64% for predicting no change", "least_change_taken_as_resolved": "26%"}, "refractive index": {"bar": "missed, with an error in a change of 4.1% among films, against a bar of 3.5% and 19% for predicting no change", "least_change_taken_as_resolved": "7%"}, "dielectric constant κ": {"bar": "missed, with an error in a change of 37% (45% among films), against a bar of 15% and 90% for predicting no change", "least_change_taken_as_resolved": "57%"}, "Tauc gap": {"bar": "missed, with an error in a change of 23%, against a bar of 9% and 39% for predicting no change", "least_change_taken_as_resolved": "26%"}, "mean bond length": {"bar": "missed, with an error in a change of 2.7% among films, against a bar of 2% and 22% for predicting no change", "least_change_taken_as_resolved": "4%"}, "mean coordination number": {"bar": "missed, with an error in a change of 13% (15% among films), against a bar of 10% and 69% for predicting no change", "least_change_taken_as_resolved": "17%"}}}, "atoms_in_the_cell": {"B": 10, "Ge": 16, "O": 62, "Zn": 15}, "density_g_per_cm3": 4.382, "mean_coordination": 4.171, "mean_bond_length_angstrom": 1.803, "formation_energy_ev_per_atom": -1.875, "static_dielectric_constant": 9.529, "refractive_index": 1.786, "electronic_dielectric_constant": 3.114, "hse06_gap_between_levels_at_gamma_ev": 3.955, "failures": ["It gave no elastic constants. They came out unstable, which this method's noise can cause."], "structure_from_the_learned_potential": {"cubic_cell_side_angstrom": 10.763, "positions_angstrom": {"B": [[1.596, 5.299, 4.782], [8.365, 0.428, 10.679], [2.836, 2.912, 2.256], [6.486, 7.739, 7.901], [2.315, 6.332, 0.583], [1.402, 0.705, 7.96], [5.017, 3.91, 7.876], [4.529, 9.144, 5.725], [4.229, 8.571, 8.077], [8.156, 9.371, 8.871]], "Ge": [[0.949, 3.979, 0.912], [6.673, 4.886, 3.294], [4.191, 6.815, 4.123], [8.179, 9.791, 4.826], [1.254, 2.322, 5.669], [0.308, 8.89, 8.283], [6.577, 1.301, 6.245], [1.309, 10.51, 3.781], [6.444, 4.796, 10.229], [9.192, 3.264, 6.851], [9.249, 2.919, 9.991], [9.552, 5.855, 10.59], [4.199, 1.004, 4.061], [2.69, 8.8, 9.957], [7.809, 7.472, 1.664], [9.596, 0.56, 2.325]], "O": [[2.659, 6.155, 4.621], [8.514, 0.394, 3.754], [0.147, 2.896, 10.543], [8.032, 10.623, 9.489], [7.822, 2.548, 5.932], [10.298, 3.048, 5.52], [1.671, 3.651, 2.491], [5.16, 7.472, 7.945], [9.111, 7.417, 2.854], [5.242, 0.567, 2.575], [3.246, 7.139, 10.708], [7.056, 3.226, 2.964], [3.942, 3.299, 8.433], [6.197, 4.199, 8.572], [2.918, 2.377, 0.995], [4.537, 10.036, 4.684], [1.944, 4.027, 5.26], [5.55, 1.831, 4.944], [9.792, 2.256, 2.432], [2.752, 0.421, 3.094], [7.594, 5.403, 4.693], [9.41, 8.653, 5.31], [7.003, 5.894, 1.913], [0.576, 0.861, 4.872], [1.226, 1.99, 7.399], [9.28, 8.731, 8.555], [7.396, 7.018, 7.194], [0.323, 7.568, 7.142], [8.836, 7.352, 0.232], [4.68, 7.786, 5.467], [4.438, 9.563, 7.011], [0.439, 10.524, 7.657], [2.521, 0.47, 8.672], [3.086, 1.732, 5.561], [8.813, 10.489, 0.97], [9.272, 2.373, 8.353], [6.542, 8.612, 1.285], [1.611, 6.851, 1.647], [8.729, 4.876, 7.113], [0.897, 8.769, 9.912], [5.005, 5.24, 3.866], [8.185, 1.799, 0.049], [5.686, 1.276, 7.727], [10.409, 5.796, 9.16], [5.237, 1.176, 10.713], [4.528, 9.218, 9.503], [3.795, 2.782, 3.235], [10.319, 5.088, 1.269], [6.452, 6.471, 10.121], [0.364, 5.853, 4.533], [2.138, 5.037, 0.134], [4.26, 7.812, 2.71], [2.838, 8.275, 8.247], [7.469, 10.56, 6.228], [5.531, 3.828, 0.555], [5.111, 4.267, 6.554], [1.672, 8.832, 4.129], [7.046, 8.694, 4.076], [0.204, 10.273, 2.442], [8.317, 4.433, 10.355], [2.823, 9.642, 0.768], [6.914, 8.904, 8.579]], "Zn": [[6.832, 5.245, 6.576], [3.996, 3.715, 5.049], [8.692, 2.59, 4.006], [8.283, 7.158, 4.658], [3.778, 0.472, 1.072], [3.701, 1.476, 7.497], [9.395, 6.631, 7.677], [5.614, 9.38, 2.907], [0.506, 7.824, 5.279], [6.094, 2.126, 1.576], [4.141, 2.804, 10.269], [5.25, 7.78, 10.752], [0.005, 6.446, 2.686], [5.72, 0.021, 9.25], [2.472, 8.486, 2.263]]}}, "structure_relaxed_by_dft": {"cubic_cell_side_angstrom": 10.711, "positions_angstrom": {"B": [[1.609, 5.257, 4.765], [8.298, 0.404, 10.627], [2.773, 2.969, 2.333], [6.425, 7.679, 7.79], [2.289, 6.261, 0.58], [1.358, 0.739, 7.976], [4.977, 3.905, 7.859], [4.495, 9.102, 5.66], [4.183, 8.515, 8.005], [8.06, 9.317, 8.802]], "Ge": [[0.986, 3.821, 0.936], [6.718, 4.855, 3.242], [4.208, 6.768, 4.042], [8.175, 9.781, 4.782], [1.255, 2.314, 5.658], [0.279, 8.857, 8.268], [6.55, 1.322, 6.218], [1.327, 10.441, 3.807], [6.413, 4.808, 10.201], [9.157, 3.231, 6.831], [9.166, 2.882, 9.955], [9.572, 5.791, 10.56], [4.184, 1.015, 4.028], [2.662, 8.735, 9.917], [7.832, 7.468, 1.655], [9.619, 0.537, 2.284]], "O": [[2.684, 6.073, 4.501], [8.477, 0.429, 3.678], [0.13, 2.81, 10.461], [7.891, 10.551, 9.457], [7.772, 2.58, 5.898], [10.247, 3.036, 5.468], [1.641, 3.725, 2.612], [5.099, 7.407, 7.856], [9.097, 7.372, 2.878], [5.21, 0.582, 2.53], [3.218, 7.079, 10.646], [7.117, 3.199, 2.886], [3.879, 3.317, 8.402], [6.16, 4.17, 8.56], [2.704, 2.478, 1.017], [4.507, 9.992, 4.616], [1.962, 4.009, 5.303], [5.532, 1.842, 4.902], [9.902, 2.227, 2.382], [2.705, 0.49, 3.06], [7.66, 5.33, 4.645], [9.411, 8.659, 5.286], [6.987, 5.893, 1.864], [0.564, 0.827, 4.898], [1.185, 2.024, 7.398], [9.2, 8.684, 8.527], [7.344, 6.978, 7.059], [0.315, 7.535, 7.124], [8.867, 7.307, 0.232], [4.645, 7.746, 5.4], [4.396, 9.523, 6.948], [0.383, 10.512, 7.686], [2.487, 0.499, 8.678], [3.067, 1.699, 5.538], [8.86, 10.413, 0.913], [9.158, 2.299, 8.319], [6.573, 8.62, 1.253], [1.584, 6.791, 1.64], [8.697, 4.839, 7.133], [0.868, 8.699, 9.898], [5.06, 5.207, 3.849], [8.076, 1.772, 0.082], [5.649, 1.292, 7.697], [10.408, 5.724, 9.112], [5.092, 1.246, 10.646], [4.493, 9.158, 9.461], [3.805, 2.798, 3.209], [10.285, 4.97, 1.28], [6.44, 6.485, 10.023], [0.373, 5.825, 4.565], [2.128, 4.96, 0.149], [4.28, 7.759, 2.62], [2.789, 8.244, 8.188], [7.458, 10.539, 6.19], [5.457, 3.876, 0.592], [5.093, 4.247, 6.53], [1.761, 8.778, 4.162], [7.027, 8.672, 4.055], [0.215, 10.125, 2.486], [8.267, 4.41, 10.328], [2.789, 9.594, 0.779], [6.837, 8.851, 8.454]], "Zn": [[6.825, 5.161, 6.508], [4.005, 3.714, 5.027], [8.744, 2.61, 3.949], [8.242, 7.136, 4.701], [3.687, 0.498, 1.066], [3.673, 1.482, 7.483], [9.356, 6.587, 7.661], [5.612, 9.357, 2.86], [0.528, 7.784, 5.263], [6.073, 2.13, 1.531], [4.023, 2.905, 10.261], [5.227, 7.741, 0.03], [0.001, 6.328, 2.698], [5.637, 0.046, 9.223], [2.438, 8.418, 2.254]]}}, "run_times": ["melt and quench on the learned potential PET-MAD-S 1.6 (with VASP's single points, to correct its pressure), 5 runs (96 to 103 atoms): 4,909 to 8,941 s each on 4 vCPUs (AMD EPYC, Intel Xeon).", "r²SCAN+rVV10 relaxation in VASP, 6 runs (96 to 103 atoms): 582 to 2,426 s each on 16 vCPUs (AMD EPYC, Intel Xeon).", "r²SCAN response to a field in VASP, 4 runs (96 to 103 atoms): 2,448 to 2,994 s each on 16 vCPUs (AMD EPYC).", "r²SCAN+rVV10 force constants in VASP, 4 runs (96 to 103 atoms): 1,263 to 1,841 s each on 16 vCPUs (AMD EPYC).", "r²SCAN+rVV10 elastic constants in VASP, with no result: 3,491 s on 16 vCPUs (AMD EPYC).", "HSE06 levels in VASP, 4 runs (96 to 103 atoms): 240 to 437 s each on 16 vCPUs (AMD EPYC, Intel Xeon).", "r²SCAN optical spectrum in VASP, 4 runs (96 to 103 atoms): 709 to 1,954 s each on 16 vCPUs (AMD EPYC, Intel Xeon).", "melt and quench on the learned potential PET-MAD-S 1.6 (with VASP's single points, to correct its pressure) (98 atoms): 2,806 s on 16 vCPUs (AMD EPYC).", "r²SCAN+rVV10 elastic constants in VASP, 5 runs (96 to 103 atoms): 1,780 to 2,865 s each on 16 vCPUs (AMD EPYC, Intel Xeon)."]}